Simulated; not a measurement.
{"material": "P6₃/mmc Nb₄AlC₃(0001) on Im-3m Mo(110)", "family": "joints between two conductors", "design": {"substrate": "Mo", "film": "Nb4AlC3", "fit": 1}, "method": "One abrupt interface between two stoichiometric slabs in vacuum, at 0 K, with the film strained to the substrate. Indices are on the axes of each space group's standard setting. Each crystal was relaxed beforehand in r²SCAN+rVV10 in VASP. The learned potential PET-MAD ranked its faces and endings, and with D3 chose the arrangement, and but for magnetic metals and some other magnets set the film's thinning and inner displacements and each slab's far face, which DFT holds as they are. r²SCAN+rVV10 in our DFT code (PAW, 480 eV, dipole correction) relaxed up to 6 Å on each side of the interface, and the same atoms of each slab alone, for up to three pairs of endings. The values are those of the pair with the highest work of separation less the cost of its two cuts, which is the potential's less what the bare slabs gain in DFT.", "check_against_measurements": {"summary": "The works were compared with published values for 30 pairs. The 6 pairs of solid elements, whose values rest on estimated surface energies, were 0.27 J/m² off (root mean square), but the 24 of a metal on a carbide, nitride or boride, mostly measured as liquid drops and then raised by 28% (the median by which the solid metals' calculated surface energies exceed their liquids' measured surface tensions), were 1.3 J/m² too high on average, and their differences hardly beat predicting none (1.15 against 1.26 J/m²). The work functions of 41 faces, nearly all of elements, were 0.31 eV off, and 0.11 eV too low on average. Works between other compounds, and the distance, are unchecked. About a fifth of the library was added after this comparison: most of its magnets, ordered alloys and semimetals, every crystal of over 24 atoms, and those with Pr, Nd or a noble gas.", "properties": {"work of separation": {"bar": "missed, with an error in a change of 1.18 J/m², against a bar of 0.45 and 1.44 for predicting no change", "least_change_taken_as_resolved": "1.45 J/m²"}, "contact potential": {"bar": "missed, with an error in a change of 0.41 eV, against a bar of 0.30 and 0.82 for predicting no change", "least_change_taken_as_resolved": "0.45 eV"}}}, "warnings": ["Nothing tests how far the two crystals would react in time, or whether this interface could be grown. Other faces, endings or oxygen contents can give very different values."], "substrate": {"formula": "Mo", "space_group": "Im-3m", "lattice_lengths_A": [3.149, 3.149, 3.149], "face": "(110)", "cells_in_the_ending": 1, "outer_planes_before_relaxing": "Mo, Mo at 2.2 Å", "bare_work_function_eV": 4.67}, "film": {"formula": "Nb4AlC3", "space_group": "P6_3/mmc", "lattice_lengths_A": [3.135, 3.135, 24.262], "face": "(0001)", "cells_in_the_ending": 1, "outer_planes_before_relaxing": "Nb, C at 1.2 Å, Nb at 2.5 Å", "on_the_relaxed_bare_face": "each element's outermost atom lies at a depth of 0.0 Å for Nb, 1.1 Å for C and 9.8 Å for Al", "note": "The lattice lengths are the unstrained crystal's, and the bare levels the strained film's.", "bare_work_function_eV": 4.59}, "fit": "5 cells of Nb₄AlC₃(0001) on 6 of Mo(110), with [1-100] along [1-1-1], in 42.1 Å² and 76 atoms; the film is strained by +0.4% and −1.6% in the plane and +0.6% along its normal", "values": {"work_of_separation_J_per_m2": 4.99, "shortest_distance_across_A": 2.65, "contact_potential_eV": -0.08}, "standard_errors": {}, "definitions": {"work_of_separation_J_per_m2": "The energy to part the interface into two relaxed slabs, with the film still strained.", "shortest_distance_across_A": "The shortest distance between an atom of the substrate and one of the film.", "contact_potential_eV": "The film's work function less the substrate's, on the bare faces that join."}, "search": ["the learned potential PET-MAD, with D3's dispersion, relaxed 32 placings of 2 pairs of endings, and has a work of separation of 5.52 J/m² for this one", "Nb₄AlC₃ ends, before relaxing and in one cell of its face, in Nb, C at 1.2 Å, Nb at 2.5 Å"], "other_endings": ["in the same DFT with Nb₄AlC₃ ending in Al, Nb at 2.3 Å, which ranks 0.63 J/m² behind: contact potential −0.34 eV and work of separation 4.44 J/m², with a bare work function of 4.33 eV for Nb₄AlC₃ and Al–Mo nearest across (its joined cell's furthest atom, of Al, moved 1.17 Å)"], "bonding": "shortest distance across 2.65 Å (Nb–Mo, the film's atom first); contacts within 1.17 times their covalent radii and 0.7 Å of both atoms' shortest: Nb–Mo 30.9 per nm² at 2.65–3.31 Å", "structure": {"cell_A": [[5.454, 0.0, 0.0], [-2.727, 7.713, 0.0], [0.0, 0.0, 38.4]], "symbols": "Mo Mo Mo Mo Mo Mo Mo Mo Mo Mo Mo Mo Mo Mo Mo Mo Mo Mo Mo Mo Mo Mo Mo Mo Mo Mo Mo Mo Mo Mo Mo Mo Mo Mo Mo Mo Al Nb C Nb C Nb C Nb Al Nb C Nb C Nb C Nb Al Nb C Nb C Nb C Nb Al Nb C Nb C Nb C Nb Al Nb C Nb C Nb C Nb", "substrate_atoms": 36, "positions_from_the_learned_potential_A": [[0.91, 1.29, 7.53], [2.73, 7.71, 9.65], [0.91, 1.29, 11.87], [5.45, 0.0, 14.09], [0.91, 1.28, 16.31], [2.64, 7.71, 18.5], [-0.0, 3.86, 7.53], [4.54, 2.57, 9.65], [0.0, 3.86, 11.87], [-0.91, 2.57, 14.08], [0.01, 3.84, 16.33], [-0.87, 2.57, 18.53], [-0.91, 6.43, 7.53], [3.64, 5.14, 9.65], [-0.91, 6.43, 11.87], [-1.82, 5.14, 14.1], [-0.91, 6.44, 16.32], [-1.8, 5.25, 18.48], [3.63, 1.29, 7.53], [-0.0, 7.71, 9.65], [3.64, 1.29, 11.87], [2.72, 0.0, 14.08], [3.63, 1.29, 16.32], [2.7, 0.0, 18.54], [2.73, 3.86, 7.53], [1.82, 2.57, 9.65], [2.73, 3.86, 11.87], [1.82, 2.57, 14.09], [2.75, 3.85, 16.3], [1.89, 2.56, 18.54], [1.82, 6.43, 7.53], [0.91, 5.14, 9.65], [1.82, 6.43, 11.87], [0.9, 5.14, 14.09], [1.79, 6.43, 16.3], [0.9, 5.04, 18.5], [1.88, 7.54, 30.87], [0.95, 6.0, 28.66], [2.76, 6.0, 27.47], [1.84, 7.54, 26.17], [0.93, 6.0, 24.83], [2.74, 5.99, 23.5], [1.85, 7.55, 22.18], [0.94, 6.06, 20.96], [-0.85, 2.91, 30.87], [3.67, 1.37, 28.66], [0.03, 1.37, 27.47], [-0.88, 2.91, 26.17], [3.65, 1.36, 24.83], [0.0, 1.36, 23.51], [-0.93, 2.89, 22.22], [3.63, 1.36, 20.94], [1.88, 1.37, 30.87], [-1.78, 7.54, 28.66], [0.03, 7.54, 27.47], [1.84, 1.37, 26.17], [-1.79, 7.53, 24.83], [0.01, 7.54, 23.49], [1.82, 1.39, 22.18], [-1.76, 7.53, 21.0], [-0.85, 6.0, 30.87], [3.67, 4.46, 28.66], [0.03, 4.45, 27.47], [-0.88, 6.0, 26.17], [3.66, 4.45, 24.84], [0.02, 4.46, 23.5], [-0.89, 5.96, 22.15], [3.6, 4.37, 20.98], [1.88, 4.45, 30.87], [0.95, 2.91, 28.66], [2.76, 2.91, 27.47], [1.84, 4.45, 26.17], [0.92, 2.91, 24.84], [2.73, 2.91, 23.51], [1.81, 4.47, 22.18], [0.85, 2.93, 21.02]], "relaxed_positions_A": [[0.91, 1.29, 7.53], [2.73, 7.71, 9.65], [0.91, 1.29, 11.87], [5.45, 0.0, 14.1], [0.91, 1.28, 16.29], [2.64, 7.71, 18.52], [-0.0, 3.86, 7.53], [4.54, 2.57, 9.65], [0.0, 3.86, 11.87], [-0.91, 2.57, 14.09], [0.01, 3.85, 16.32], [-0.87, 2.58, 18.53], [-0.91, 6.43, 7.53], [3.64, 5.14, 9.65], [-0.91, 6.43, 11.87], [-1.81, 5.14, 14.1], [-0.91, 6.43, 16.32], [-1.76, 5.23, 18.5], [3.63, 1.29, 7.53], [0.0, 7.71, 9.65], [3.64, 1.29, 11.87], [2.73, -0.0, 14.08], [3.63, 1.29, 16.32], [2.7, -0.01, 18.52], [2.73, 3.86, 7.53], [1.82, 2.57, 9.65], [2.73, 3.86, 11.87], [1.82, 2.57, 14.1], [2.75, 3.85, 16.3], [1.88, 2.55, 18.54], [1.82, 6.43, 7.53], [0.91, 5.14, 9.65], [1.82, 6.43, 11.87], [0.91, 5.14, 14.1], [1.81, 6.43, 16.3], [0.9, 5.05, 18.5], [1.87, 7.54, 30.88], [0.94, 6.0, 28.66], [2.75, 6.0, 27.48], [1.83, 7.54, 26.18], [0.92, 6.0, 24.85], [2.72, 5.99, 23.5], [1.84, 7.55, 22.21], [0.9, 6.05, 20.99], [-0.86, 2.91, 30.88], [3.66, 1.37, 28.66], [0.02, 1.37, 27.48], [-0.89, 2.91, 26.18], [3.64, 1.37, 24.85], [-0.01, 1.37, 23.5], [-0.93, 2.9, 22.23], [3.63, 1.36, 20.97], [1.87, 1.37, 30.88], [-1.79, 7.54, 28.66], [0.02, 7.54, 27.48], [1.83, 1.37, 26.18], [-1.81, 7.54, 24.85], [0.0, 7.56, 23.51], [1.81, 1.39, 22.2], [-1.78, 7.53, 21.03], [-0.86, 6.0, 30.88], [3.66, 4.46, 28.66], [0.02, 4.46, 27.48], [-0.89, 6.0, 26.18], [3.64, 4.46, 24.86], [-0.01, 4.47, 23.5], [-0.91, 5.97, 22.18], [3.58, 4.37, 21.0], [1.87, 4.46, 30.88], [0.94, 2.91, 28.66], [2.75, 2.91, 27.48], [1.83, 4.46, 26.18], [0.92, 2.91, 24.86], [2.71, 2.91, 23.51], [1.79, 4.47, 22.2], [0.86, 2.93, 21.04]], "largest_force_eV_per_A": 0.042}, "run_times": ["structure search with the learned potential PET-MAD and D3 (76 atoms): 102 s on 16 vCPUs (Intel Xeon).", "r²SCAN+rVV10 relaxation of a slab in our DFT code, 5 runs (36 to 76 atoms): 20 to 324 s each on 16 vCPUs (AMD EPYC, Intel Xeon).", "r²SCAN+rVV10 single point of a slab in our DFT code, 5 runs (36 to 76 atoms): 14 to 131 s each on 16 vCPUs (AMD EPYC, Intel Xeon)."]}